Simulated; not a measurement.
{"formula": "Sr3Ir2Zn3", "space_group": "Cmcm", "property": "Mössbauer parameters", "of": {"nucleus": "193Ir"}, "method": {"name": "r²SCAN", "program": "dft", "known_error": "These runs use's own PAW data, which differ from the ground state's."}, "notes": ["Spin–orbit coupling is left out, which can move the gradients at and beside Ir. In our tests it moved some heavy elements' by next to nothing, and Bi's in Bi₂Se₃ by over half.", "Where the asymmetry is near 1, the signs and Vzz's axis say little."], "values": {"sites": {"Ir": {"isomer_shift_mm_per_s": 1.23, "quadrupole_splitting_mm_per_s": 1.93, "Vzz_1e21_V_per_m2": 11.0, "asymmetry": 0.95, "Vzz_axis": "at 88° to its shortest bond (to Zn)"}}}, "structure": {"cell": {"a": 4.354, "b": 11.152, "c": 15.942}, "sites": [["Sr", "4c", 0, 0.1405, 0.25], ["Sr", "8f", 0, 0.4351, 0.1043], ["Ir", "8f", 0, 0.2715, 0.6097], ["Zn", "4c", 0, 0.8299, 0.25], ["Zn", "8f", 0, 0.1735, 0.0377]], "relaxed_in": "r²SCAN", "starting_structure": "a calculated one from the Alexandria database"}, "ground_state": {"method": "r²SCAN", "program": "dft", "energy_above_hull_meV_per_atom": 8, "magnetic_order": "none"}, "notes_on_the_results": {"notes": ["The parameters are for atoms at rest. Velocities are for the γ ray of 73 keV. The splitting has the sign of eQVzz, for the ground level's tabulated quadrupole moment Q of +751 mb (Stone, IAEA, INDC(NDS)-0833, 2021).", "By Löwdin's projections in the DFT code, Ir's d orbitals hold 8.50 electrons, and dxy + dx²−y² − (dxz + dyz)/2 − dz² is −0.03, with z along the axis of Vzz. These counts move charge from anions to cations, so they compare only between sites with like neighbours, and to about 0.03 electron. A positive imbalance makes Vzz more positive, but uneven p orbitals, which aren't counted, often outweigh it.", "The isomer shift is against Ir metal, from the density at the nucleus by a straight line that is fitted to the measured shifts of 7 sites. So few sites make the known error itself unsure, and five of them are complex ions, which we calculated in salts of our own choice."]}, "run_times": {"this_property": ["r²SCAN single point with electric field gradients (16 atoms, 480 k-points): 3.7 min on 4 vCPUs (Intel Xeon).", "r²SCAN single point with electric field gradients on a coarser k-mesh as a check (16 atoms, 288 k-points): 99 s on 4 vCPUs (Intel Xeon).", "r²SCAN single point (16 atoms, 288 k-points): 26 s on 16 vCPUs (AMD EPYC).", "Together these used 28 vCPU-minutes."]}}